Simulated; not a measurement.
{"formula": "SrPt3Ge", "space_group": "P4/nmm", "property": "relaxed structure and formation energy", "method": {"name": "r²SCAN", "program": "our DFT code", "known_error": "On alloys and other crystals with few anions or none in our tests, it missed measured formation enthalpies by 0.05 eV per atom and volumes by 1.5% on average. Its competing phases and elements may have used any of our builds. Put on one zero, their energies agreed within 0.13 meV per atom in nine of ten, but about one magnetic run in fifty ended in another state."}, "notes": ["A learned potential took the relaxation's first steps, and DFT finished it. No distortion of lower symmetry was looked for, except any that an order of spins or orbitals brings, so the crystal may be unstable against one.", "The values with spin–orbit coupling rest on a further run, with no atom moved. All the others leave it out. In our tests on six compounds, our DFT code and VASP differed by 0.01 eV per atom on average in the coupling's effect on the formation energy.", "The hull is built from a list of measured and predicted phases of these elements, in the same method. Most of those were relaxed by a learned potential and then loosely by DFT, which in a few left the potential's cell as it was.", "In our tests the cohesive energies of 22 transition metals missed by 0.4 eV per atom on average, and a compound carries its elements' errors in proportion.", "The states at the Fermi level are averaged over about 0.1 eV.", "A label such as Pt1 counts that element's sites, in the structure's order.", "The formation energy is relative to fcc Sr (ferromagnetic in r²SCAN, unlike the real metal; the moments lower that metal by about 8 meV per Sr atom), fcc Pt and diamond Ge."], "structure": {"origin_choice": 2, "cell": {"a": 5.889, "c": 5.569}, "sites": [["Sr", "2a", 0.75, 0.25, 0], ["Pt", "2c", 0.25, 0.25, 0.1668], ["Pt", "4e", 0, 0, 0.5], ["Ge", "2c", 0.25, 0.25, 0.7452]], "relaxed_in": "r²SCAN", "before_relaxation": {"source": "a calculated one, made by putting other elements into a structure from the Materials Project or the Crystallography Open Database and relaxing it with the learned potential PET-OMat", "space_group": "P4/nmm", "origin_choice": 2, "cell": {"a": 5.951, "c": 5.592}, "sites": [["Sr", "2a", 0.75, 0.25, 0], ["Pt", "2c", 0.25, 0.25, 0.1751], ["Pt", "4e", 0, 0, 0.5], ["Ge", "2c", 0.25, 0.25, 0.7506]]}}, "values": {"formation_energy_eV_per_atom": -0.783, "energy_above_hull_meV_per_atom": 42, "cohesive_energy_eV_per_atom": 5.33, "band_gap_eV": 0.0, "states_at_fermi_level_per_eV_per_atom": 0.27, "unenhanced_sommerfeld_coefficient_mJ_per_K2_per_mol_of_atoms": 0.64, "density_g_per_cm3": 12.82, "volume_Å3_per_atom": 19.32, "magnetic_order": "none", "formation_energy_with_spin_orbit_eV_per_atom": -0.741, "band_gap_with_spin_orbit_eV": 0.0, "states_at_fermi_level_with_spin_orbit_per_eV_per_atom": 0.29, "dimensions_of_bonding": 3, "is_polar": false, "nearest_neighbours_Å": {"Pt–Ge": 2.35, "Sr–Pt": 3.09}, "neighbours": {"Sr": "12 Pt (4 at 3.09 and 8 at 3.48 Å) and 4 Ge at 3.27 Å", "Pt1": "1 Ge at 2.35 Å, 4 Pt at 2.79 Å and 4 Sr at 3.09 Å", "Pt2": "2 Ge at 2.49 Å (180° apart), 6 Pt (2 at 2.79 and 4 at 2.94 Å) and 4 Sr at 3.48 Å", "Ge": "5 Pt (1 at 2.35 and 4 at 2.49 Å) and 4 Sr at 3.27 Å [1 more Pt at 3.22 Å]"}, "lowest_mixture_of_other_formulas": [{"formula": "SrPt5Ge2", "space_group": "Immm", "share_of_atoms": 0.457, "formation_energy_eV_per_atom": -0.67, "structure_is_from": "Alexandria"}, {"formula": "Sr2Pt5Ge3", "space_group": "Ibam", "share_of_atoms": 0.286, "formation_energy_eV_per_atom": -0.825, "structure_is_from": "Alexandria"}, {"formula": "SrPt2", "space_group": "Fd-3m", "share_of_atoms": 0.257, "formation_energy_eV_per_atom": -0.946, "structure_is_from": "the Materials Project"}], "energy_above_that_mixture_meV_per_atom": 3}, "notes_on_the_results": {"notes": ["The crystal lies 42 meV per atom above another structure of this formula, one built by analogy with a form of SrPt₃P, in space group Cmcm. That structure has a formation energy of −0.825 eV per atom and 19.3 Å³ per atom, and is listed with 10 atoms in its primitive cell. On its own mesh of k-points, that structure's gap is zero in r²SCAN.", "No lower state came from starting with parallel spins.", "It has no gap, as the valence and conduction bands overlap, by at least 0.68 eV.", "With spin–orbit coupling it has no gap, as the valence and conduction bands overlap by at least 0.57 eV. Without it there is none, as they overlap by at least 0.68 eV. The two overlaps come from different k-points, so a change in them needn't all be the coupling's."]}, "run_times": {"relaxation_and_ground_state": ["The learned potential PET-MAD, first guess at the structure, which DFT may not use (10 atoms): 9 s on 4 vCPUs (Intel Xeon).", "Our DFT code, r²SCAN single point, 5 runs (10 atoms): from 7 s (48 k-points, spin-polarised) to 28 s (180 k-points, spin-polarised, light settings) on 4 vCPUs, summing to 81 s.", "Our DFT code, r²SCAN relaxation (10 atoms, 200 k-points, 5 steps): 13 s on 4 vCPUs (AMD EPYC 9R45).", "Our DFT code, r²SCAN single point with band energies, 4 runs (10 atoms, 250 k-points): from 10 s (bands at 15 k-points) to 49 s (bands at 372 k-points) on 4 vCPUs, summing to 1.8 min.", "Our DFT code, r²SCAN single point with density of states (10 atoms, 108 k-points, 864-point k-mesh for the density of states): 14 s on 4 vCPUs (AMD EPYC 9R45).", "Our DFT code, r²SCAN+SOC single point with density of states (10 atoms, 108 k-points, 864-point k-mesh for the density of states): 42 s on 4 vCPUs (Intel Xeon 6975P-C).", "Our DFT code, r²SCAN+SOC single point with band energies (10 atoms, 108 k-points, bands at 13 k-points): 21 s on 4 vCPUs (Intel Xeon 6975P-C).", "Together these used 19 vCPU-minutes."]}}